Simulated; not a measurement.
{"formula": "In2VF6", "space_group": "P2_1/c", "property": "electric field gradients and quadrupole couplings", "method": {"name": "r²SCAN+U (U = 1 eV on V)", "program": "dft", "known_error": "In our tests on 74 crystals, none a known magnet or with a U, 83 quadrupole couplings lay typically 10% from the measured ones, but small ones can be far off, and in four salts with nearly degenerate d orbitals Fe's Mössbauer splittings were mostly 1.6 to 3 times too large."}, "notes": ["The gradients are for atoms at rest. Vzz is the tensor's principal value of largest size. A coupling is the size of eQVzz/h, for the isotope's tabulated quadrupole moment Q (Stone, IAEA, INDC(NDS)-0833, 2021). A site's number counts its element's sites in the structure's order.", "Spin–orbit coupling is left out, which can move the gradients at and beside In. In our tests it moved some heavy elements' by next to nothing, and Bi's in Bi₂Se₃ by over half.", "The gradients are those of the magnetic state, whose order, uneven filling of the orbitals or slight distortion can give a site a gradient or an asymmetry that the structure's symmetry forbids. Where it makes a site's atoms differ, the largest is given. An NQR line leaves out the hyperfine field of that order, which would split it.", "The remaining notes are on the crystal's structure and ground state.", "A non-collinear magnetic order, of which none was calculated, may be lower.", "In our tests on five chlorides and bromides, the gap in r²SCAN with a U was up to 1.5 eV too narrow. We have tested no fluoride, whose gap may be several eV too narrow.", "r²SCAN+U can choose the wrong magnetic order, or give one to a crystal that really has none."], "caution": "The crystal's structure or ground state is in some doubt; see the notes after the results.", "structure": {"cell": {"a": 5.887, "b": 7.628, "c": 8.678, "beta": 127.94}, "sites": [["In", "4e", 0.2167, 0.0357, 0.7164], ["V", "2a", 0, 0, 0], ["F", "4e", 0.0546, 0.6392, 0.7038], ["F", "4e", 0.2526, 0.175, 0.1871], ["F", "4e", 0.3312, 0.5965, 0.5166]], "relaxed_in": "r²SCAN+U (U = 1 eV on V)", "starting_structure": "a calculated one from the Alexandria database"}, "values": {"sites": {"In": {"Vzz_1e21_V_per_m2": -11.1, "asymmetry": 0.44, "Vzz_axis": "at 64° to its shortest bond (to F)", "isotope": "115In", "quadrupole_coupling_size_MHz": 207, "highest_NQR_line_MHz": 34.0}, "V": {"Vzz_1e21_V_per_m2": -7.93, "asymmetry": 0.1, "isotope": "51V", "quadrupole_coupling_size_MHz": 9.97, "highest_NQR_line_MHz": 2.13}, "F1": {"Vzz_1e21_V_per_m2": 5.34, "asymmetry": 0.69}, "F2": {"Vzz_1e21_V_per_m2": 7.7, "asymmetry": 0.41}, "F3": {"Vzz_1e21_V_per_m2": -6.51, "asymmetry": 0.56}}}, "ground_state": {"method": "r²SCAN+U", "program": "dft", "energy_above_hull_meV_per_atom": 95, "magnetic_order": "antiferromagnetic"}, "notes_on_the_results": {"notes": ["By Löwdin's projections, In's p orbital along the axis of Vzz holds 0.44 electrons, and the two across it 0.25 each on average. These counts move charge from anions to cations, so they compare only between sites with like neighbours, and to about 0.03 electron. In our tests an imbalance of under 0.2 electron followed the gradient poorly.", "The remaining notes are on the crystal's structure and ground state.", "The electrons with a U may settle in several states, and this is the lowest that a search found in this cell."]}, "run_times": {"this_property": ["r²SCAN+U single point with electric field gradients (36 atoms, 80 k-points, spin-polarised): 1.8 min on 16 vCPUs (AMD EPYC).", "r²SCAN+U single point (36 atoms, 80 k-points, spin-polarised): 2.3 min on 16 vCPUs (AMD EPYC).", "Together these used 65 vCPU-minutes."]}}